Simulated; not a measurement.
{"material": "amorphous Pr₂Si₂O₇ on GaN", "family": "amorphous insulators on GaN and silicon carbide", "design": {"channel": "GaN", "host": "Si", "guest": "Pr", "share": 0.5, "nitrogen": 0}, "what": "one periodic stack of amorphous Pr₂Si₂O₇ and GaN(0001), with two interfaces", "formula": "Ga120Pr20H18N120O79Si20", "method": "Quenched from the melt with the learned potential PET-MAD, and partly relaxed in r²SCAN (our DFT code) with the channel's inner planes held. The barriers use this stack's line-up, HSE06 edges for the channel, and dielectric-dependent PBE0 edges for the vibrating glass. The channel is two mirrored halves, whose backs are capped with hydrogen and face each other across a gap.", "check_against_measurements": {"summary": "Barriers for holes were compared with 18 photoemission values from three groups, mostly of simple oxides on GaN. A change of insulator within one group's values was 0.63 eV off, against 1.03 eV for predicting no change, but among the metal oxides alone it was hardly better than predicting no change. Barriers for electrons failed the same check (1.6 eV off, no better than no change), and oxynitrides, the interface's own dipole and the other properties are unchecked.", "properties": {"barrier for holes": {"bar": "missed, with an error in a change of 0.63 eV, where 0.5 was allowed and predicting no change gives 1.03", "least_change_taken_as_resolved": "0.65 eV"}}, "failed": {"barrier for electrons": "an error in a change of 1.63 eV, against a bar of 0.50 and 1.60 for predicting no change"}}, "known_limit": "Against 12 measured cases on GaN and SiC, ten of this method's conduction edges were within about 0.8 eV, as often high as low. MgO's was about 3 eV too low, and that of an oxide of Al and Ti 1.5 eV too high. So a change in the barrier for electrons between insulators was no better than predicting none. Where our DFT code holds a lanthanide's 4f shell in the core, it uses pslibrary's PAW files with an added f projector. That projector was set by agreement with VASP, so a repeat in VASP isn't wholly independent.", "caveats": ["The learned potential treated Pr as La. DFT has Pr with its 4f shell in the core, so the edges leave out any 4f levels.", "By our own rule, a cell is partly crystallised if its cations' strongest Bragg peak is over half a perfect crystal's. Glassy ones have 0.15 to 0.4 of it, and some lie between.", "The hybrid's gaps of these glasses can miss those of real films by about 2 eV either way. Silica's is 9.9 eV against a measured 8.9 (Afanas'ev and Stesmans, 2000), and MgO's barriers on GaN are 2.3 eV for holes and 0.1 for electrons, against a measured 1.2 and 2.8 (Supardan and colleagues, 2019)."], "against_photoemission": "This very pair wasn't compared. In the check's SiO₂ on GaN, the barrier for holes is within 0.1 eV of the median of 2 series of measurements (whose values span 1.2 eV). This design may miss by another amount.", "quench_ps": 13.8, "partly_crystallised": false, "strongest_bragg_peak_of_the_cations": 0.228, "barriers_ev": {"electrons": 3.693, "holes": -0.083}, "r2scan_gap_at_one_k_point_ev": 0.173, "largest_force_left_ev_angstrom": 0.478, "structure_from_learned_potential": {"lattice_angstrom": [[9.567, 5.524, 0.0], [-9.567, 5.524, 0.0], [0.0, 0.0, 47.279]], "sites_fractional": [["Ga", 0.9883, 0.4805, 0.5925], ["Ga", 0.1594, 0.8307, 0.5931], ["Ga", 0.0005, 0.0017, 0.5947], ["Ga", 0.1739, 0.3284, 0.5908], ["Ga", 0.3252, 0.6596, 0.5928], ["Ga", 0.3324, 0.162, 0.5898], ["Ga", 0.4972, 0.5043, 0.592], ["Ga", 0.6657, 0.8329, 0.5868], ["Ga", 0.4934, 0.994, 0.5932], ["Ga", 0.6615, 0.3302, 0.5943], ["Ga", 0.8326, 0.6646, 0.5944], ["Ga", 0.8385, 0.1812, 0.593], ["N", 0.1553, 0.6588, 0.5819], ["N", 0.3292, 0.9912, 0.578], ["N", 0.1645, 0.1575, 0.5778], ["N", 0.3323, 0.4996, 0.578], ["N", 0.496, 0.8287, 0.5802], ["N", 0.4998, 0.3368, 0.5802], ["N", 0.6679, 0.6673, 0.5793], ["N", 0.8322, 0.0057, 0.5822], ["N", 0.6619, 0.1623, 0.5809], ["N", 0.8293, 0.4953, 0.5804], ["N", 0.9953, 0.8339, 0.5802], ["N", 0.0094, 0.3303, 0.5774], ["Ga", 0.1648, 0.6658, 0.5389], ["Ga", 0.3325, 0.9984, 0.5375], ["Ga", 0.1661, 0.1652, 0.5374], ["Ga", 0.3331, 0.4998, 0.5375], ["Ga", 0.498, 0.8329, 0.5377], ["Ga", 0.5006, 0.3341, 0.5383], ["Ga", 0.6672, 0.6652, 0.5375], ["Ga", 0.8355, 0.0026, 0.5382], ["Ga", 0.6657, 0.1662, 0.5387], ["Ga", 0.8328, 0.4996, 0.5387], ["Ga", 0.9997, 0.8339, 0.5388], ["Ga", 0.0018, 0.3335, 0.537], ["N", 0.0, 0.5, 0.525], ["N", 0.1667, 0.8333, 0.525], ["N", 0.0, 0.0, 0.525], ["N", 0.1667, 0.3333, 0.525], ["N", 0.3333, 0.6667, 0.525], ["N", 0.3333, 0.1667, 0.525], ["N", 0.5, 0.5, 0.525], ["N", 0.6667, 0.8333, 0.525], ["N", 0.5, 0.0, 0.525], ["N", 0.6667, 0.3333, 0.525], ["N", 0.8333, 0.6667, 0.525], ["N", 0.8333, 0.1667, 0.525], ["Ga", 0.0, 0.5, 0.4836], ["Ga", 0.1667, 0.8333, 0.4836], ["Ga", 0.0, 0.0, 0.4836], ["Ga", 0.1667, 0.3333, 0.4836], ["Ga", 0.3333, 0.6667, 0.4836], ["Ga", 0.3333, 0.1667, 0.4836], ["Ga", 0.5, 0.5, 0.4836], ["Ga", 0.6667, 0.8333, 0.4836], ["Ga", 0.5, 0.0, 0.4836], ["Ga", 0.6667, 0.3333, 0.4836], ["Ga", 0.8333, 0.6667, 0.4836], ["Ga", 0.8333, 0.1667, 0.4836], ["N", 0.1667, 0.6667, 0.47], ["N", 0.3333, 1.0, 0.47], ["N", 0.1667, 0.1667, 0.47], ["N", 0.3333, 0.5, 0.47], ["N", 0.5, 0.8333, 0.47], ["N", 0.5, 0.3333, 0.47], ["N", 0.6667, 0.6667, 0.47], ["N", 0.8333, 1.0, 0.47], ["N", 0.6667, 0.1667, 0.47], ["N", 0.8333, 0.5, 0.47], ["N", 0.0, 0.8333, 0.47], ["N", 1.0, 0.3333, 0.47], ["Ga", 0.1667, 0.6667, 0.4286], ["Ga", 0.3333, 1.0, 0.4286], ["Ga", 0.1667, 0.1667, 0.4286], ["Ga", 0.3333, 0.5, 0.4286], ["Ga", 0.5, 0.8333, 0.4286], ["Ga", 0.5, 0.3333, 0.4286], ["Ga", 0.6667, 0.6667, 0.4286], ["Ga", 0.8333, 1.0, 0.4286], ["Ga", 0.6667, 0.1667, 0.4286], ["Ga", 0.8333, 0.5, 0.4286], ["Ga", 0.0, 0.8333, 0.4286], ["Ga", 1.0, 0.3333, 0.4286], ["N", 0.0, 0.5, 0.4151], ["N", 0.1667, 0.8333, 0.4151], ["N", 0.0, 0.0, 0.4151], ["N", 0.1667, 0.3333, 0.4151], ["N", 0.3333, 0.6667, 0.4151], ["N", 0.3333, 0.1667, 0.4151], ["N", 0.5, 0.5, 0.4151], ["N", 0.6667, 0.8333, 0.4151], ["N", 0.5, 0.0, 0.4151], ["N", 0.6667, 0.3333, 0.4151], ["N", 0.8333, 0.6667, 0.4151], ["N", 0.8333, 0.1667, 0.4151], ["Ga", 0.0, 0.5, 0.3737], ["Ga", 0.1667, 0.8333, 0.3737], ["Ga", 0.0, 0.0, 0.3737], ["Ga", 0.1667, 0.3333, 0.3737], ["Ga", 0.3333, 0.6667, 0.3737], ["Ga", 0.3333, 0.1667, 0.3737], ["Ga", 0.5, 0.5, 0.3737], ["Ga", 0.6667, 0.8333, 0.3737], ["Ga", 0.5, 0.0, 0.3737], ["Ga", 0.6667, 0.3333, 0.3737], ["Ga", 0.8333, 0.6667, 0.3737], ["Ga", 0.8333, 0.1667, 0.3737], ["N", 0.1667, 0.6667, 0.3602], ["N", 0.3333, 1.0, 0.3602], ["N", 0.1667, 0.1667, 0.3602], ["N", 0.3333, 0.5, 0.3602], ["N", 0.5, 0.8333, 0.3602], ["N", 0.5, 0.3333, 0.3602], ["N", 0.6667, 0.6667, 0.3602], ["N", 0.8333, 1.0, 0.3602], ["N", 0.6667, 0.1667, 0.3602], ["N", 0.8333, 0.5, 0.3602], ["N", 0.0, 0.8333, 0.3602], ["N", 1.0, 0.3333, 0.3602], ["H", 0.3333, 1.0, 0.3386], ["H", 0.1667, 0.1667, 0.3386], ["H", 0.3333, 0.5, 0.3386], ["H", 0.5, 0.8333, 0.3386], ["H", 0.6667, 0.6667, 0.3386], ["H", 0.6667, 0.1667, 0.3386], ["H", 0.8333, 0.5, 0.3386], ["H", 0.0, 0.8333, 0.3386], ["H", 1.0, 0.3333, 0.3386], ["Ga", 0.0038, 0.5034, 0.9994], ["Ga", 0.1706, 0.8354, 0.0011], ["Ga", 0.0036, 0.9971, 1.0], ["Ga", 0.1703, 0.3313, 0.9988], ["Ga", 0.3326, 0.664, 0.001], ["Ga", 0.341, 0.1647, 0.9982], ["Ga", 0.5008, 0.4989, 0.9995], ["Ga", 0.6665, 0.8293, 0.0009], ["Ga", 0.5036, 0.9953, 0.0025], ["Ga", 0.6706, 0.3309, 0.0024], ["Ga", 0.8356, 0.6657, 0.0001], ["Ga", 0.837, 0.1643, 0.9993], ["N", 0.1691, 0.667, 0.014], ["N", 0.3371, 0.0001, 0.0139], ["N", 0.1738, 0.1659, 0.0124], ["N", 0.3325, 0.496, 0.0135], ["N", 0.5002, 0.8285, 0.0146], ["N", 0.5023, 0.3336, 0.013], ["N", 0.6687, 0.6635, 0.0134], ["N", 0.8344, 0.9967, 0.0132], ["N", 0.6727, 0.1638, 0.0146], ["N", 0.8361, 0.499, 0.0138], ["N", 0.0012, 0.8325, 0.0141], ["N", 0.0032, 0.3345, 0.012], ["Ga", 0.167, 0.6666, 0.0552], ["Ga", 0.3335, 0.0005, 0.0551], ["Ga", 0.1682, 0.1668, 0.0543], ["Ga", 0.333, 0.499, 0.0548], ["Ga", 0.4999, 0.8325, 0.0556], ["Ga", 0.4996, 0.3333, 0.0547], ["Ga", 0.667, 0.666, 0.0549], ["Ga", 0.8335, 0.9997, 0.0547], ["Ga", 0.6681, 0.1663, 0.0555], ["Ga", 0.8342, 0.5003, 0.0551], ["Ga", 1.0, 0.8334, 0.0551], ["Ga", 0.0006, 0.3337, 0.0543], ["N", 0.0, 0.5, 0.0685], ["N", 0.1667, 0.8333, 0.0685], ["N", 0.0, 0.0, 0.0685], ["N", 0.1667, 0.3333, 0.0685], ["N", 0.3333, 0.6667, 0.0685], ["N", 0.3333, 0.1667, 0.0685], ["N", 0.5, 0.5, 0.0685], ["N", 0.6667, 0.8333, 0.0685], ["N", 0.5, 0.0, 0.0685], ["N", 0.6667, 0.3333, 0.0685], ["N", 0.8333, 0.6667, 0.0685], ["N", 0.8333, 0.1667, 0.0685], ["Ga", 0.0, 0.5, 0.1099], ["Ga", 0.1667, 0.8333, 0.1099], ["Ga", 0.0, 0.0, 0.1099], ["Ga", 0.1667, 0.3333, 0.1099], ["Ga", 0.3333, 0.6667, 0.1099], ["Ga", 0.3333, 0.1667, 0.1099], ["Ga", 0.5, 0.5, 0.1099], ["Ga", 0.6667, 0.8333, 0.1099], ["Ga", 0.5, 0.0, 0.1099], ["Ga", 0.6667, 0.3333, 0.1099], ["Ga", 0.8333, 0.6667, 0.1099], ["Ga", 0.8333, 0.1667, 0.1099], ["N", 0.1667, 0.6667, 0.1234], ["N", 0.3333, 1.0, 0.1234], ["N", 0.1667, 0.1667, 0.1234], ["N", 0.3333, 0.5, 0.1234], ["N", 0.5, 0.8333, 0.1234], ["N", 0.5, 0.3333, 0.1234], ["N", 0.6667, 0.6667, 0.1234], ["N", 0.8333, 1.0, 0.1234], ["N", 0.6667, 0.1667, 0.1234], ["N", 0.8333, 0.5, 0.1234], ["N", 0.0, 0.8333, 0.1234], ["N", 1.0, 0.3333, 0.1234], ["Ga", 0.1667, 0.6667, 0.1648], ["Ga", 0.3333, 1.0, 0.1648], ["Ga", 0.1667, 0.1667, 0.1648], ["Ga", 0.3333, 0.5, 0.1648], ["Ga", 0.5, 0.8333, 0.1648], ["Ga", 0.5, 0.3333, 0.1648], ["Ga", 0.6667, 0.6667, 0.1648], ["Ga", 0.8333, 1.0, 0.1648], ["Ga", 0.6667, 0.1667, 0.1648], ["Ga", 0.8333, 0.5, 0.1648], ["Ga", 0.0, 0.8333, 0.1648], ["Ga", 1.0, 0.3333, 0.1648], ["N", 0.0, 0.5, 0.1783], ["N", 0.1667, 0.8333, 0.1783], ["N", 0.0, 0.0, 0.1783], ["N", 0.1667, 0.3333, 0.1783], ["N", 0.3333, 0.6667, 0.1783], ["N", 0.3333, 0.1667, 0.1783], ["N", 0.5, 0.5, 0.1783], ["N", 0.6667, 0.8333, 0.1783], ["N", 0.5, 0.0, 0.1783], ["N", 0.6667, 0.3333, 0.1783], ["N", 0.8333, 0.6667, 0.1783], ["N", 0.8333, 0.1667, 0.1783], ["Ga", 0.0, 0.5, 0.2197], ["Ga", 0.1667, 0.8333, 0.2197], ["Ga", 0.0, 0.0, 0.2197], ["Ga", 0.1667, 0.3333, 0.2197], ["Ga", 0.3333, 0.6667, 0.2197], ["Ga", 0.3333, 0.1667, 0.2197], ["Ga", 0.5, 0.5, 0.2197], ["Ga", 0.6667, 0.8333, 0.2197], ["Ga", 0.5, 0.0, 0.2197], ["Ga", 0.6667, 0.3333, 0.2197], ["Ga", 0.8333, 0.6667, 0.2197], ["Ga", 0.8333, 0.1667, 0.2197], ["N", 0.1667, 0.6667, 0.2333], ["N", 0.3333, 1.0, 0.2333], ["N", 0.1667, 0.1667, 0.2333], ["N", 0.3333, 0.5, 0.2333], ["N", 0.5, 0.8333, 0.2333], ["N", 0.5, 0.3333, 0.2333], ["N", 0.6667, 0.6667, 0.2333], ["N", 0.8333, 1.0, 0.2333], ["N", 0.6667, 0.1667, 0.2333], ["N", 0.8333, 0.5, 0.2333], ["N", 0.0, 0.8333, 0.2333], ["N", 1.0, 0.3333, 0.2333], ["H", 0.3333, 1.0, 0.2548], ["H", 0.1667, 0.1667, 0.2548], ["H", 0.3333, 0.5, 0.2548], ["H", 0.5, 0.8333, 0.2548], ["H", 0.6667, 0.6667, 0.2548], ["H", 0.6667, 0.1667, 0.2548], ["H", 0.8333, 0.5, 0.2548], ["H", 0.0, 0.8333, 0.2548], ["H", 1.0, 0.3333, 0.2548], ["O", 0.3714, 0.1447, 0.6269], ["O", 0.1688, 0.6977, 0.7482], ["O", 0.0154, 0.5461, 0.9606], ["O", 0.1673, 0.3524, 0.7174], ["O", 0.6201, 0.711, 0.7758], ["O", 0.407, 0.175, 0.8246], ["O", 0.9736, 0.1579, 0.7706], ["O", 0.0107, 0.0195, 0.9612], ["O", 0.5886, 0.429, 0.912], ["Si", 0.8492, 0.1437, 0.7911], ["Pr", 0.3433, 0.3026, 0.9152], ["O", 0.3808, 0.24, 0.7062], ["Si", 0.7397, 0.8669, 0.7675], ["O", 0.2728, 0.3219, 0.8228], ["O", 0.5406, 0.0268, 0.8383], ["Pr", 0.7913, 0.4232, 0.9221], ["O", 0.7207, 0.9788, 0.7892], ["Pr", 0.001, 0.2743, 0.8722], ["Si", 0.4206, 0.6066, 0.6494], ["O", 0.8908, 0.3269, 0.6227], ["O", 0.169, 0.8729, 0.6324], ["O", 0.4852, 0.0475, 0.772], ["Pr", 0.1871, 0.5651, 0.9169], ["Si", 0.1669, 0.4059, 0.6854], ["Pr", 0.3885, 0.5768, 0.8095], ["O", 0.5208, 0.0115, 0.9637], ["O", 0.1039, 0.6976, 0.8139], ["O", 0.8037, 0.2442, 0.7747], ["O", 0.4053, 0.4193, 0.7441], ["Si", 0.527, 0.1519, 0.9514], ["O", 0.8916, 0.1708, 0.8236], ["Pr", 0.334, 0.9108, 0.8111], ["O", 0.8854, 0.8752, 0.7793], ["O", 0.326, 0.0209, 0.7284], ["Si", 0.5011, 0.3718, 0.7265], ["O", 0.6584, 0.3193, 0.6339], ["O", 0.5944, 0.7021, 0.8387], ["O", 0.487, 0.5195, 0.9607], ["Pr", 0.0089, 0.5011, 0.7792], ["O", 0.228, 0.4127, 0.8933], ["O", 0.5782, 0.3242, 0.7481], ["O", 0.0567, 0.2555, 0.67], ["Pr", 0.6124, 0.2727, 0.7917], ["O", 0.3893, 0.166, 0.9592], ["O", 0.63, 0.8014, 0.9621], ["Si", 0.4157, 0.3253, 0.831], ["O", 0.8619, 0.6654, 0.9614], ["O", 0.3451, 0.6554, 0.9618], ["O", 0.8203, 0.4518, 0.8187], ["Pr", 0.516, 0.1661, 0.8722], ["O", 0.843, 0.406, 0.6743], ["Pr", 0.7654, 0.6492, 0.8048], ["O", 0.2995, 0.7206, 0.8483], ["O", 0.2718, 0.0989, 0.8917], ["Si", 0.9669, 0.5033, 0.6974], ["O", 0.3742, 0.7468, 0.7813], ["Si", 0.4713, 0.028, 0.7387], ["Si", 0.7784, 0.2925, 0.6495], ["Pr", 0.7025, 0.9482, 0.8458], ["O", 0.4963, 0.5344, 0.6307], ["O", 0.1343, 0.4802, 0.8232], ["O", 0.7516, 0.3655, 0.8716], ["O", 0.3461, 0.0114, 0.6758], ["Si", 0.2677, 0.0712, 0.7001], ["O", 0.8679, 0.1544, 0.9598], ["Si", 0.1423, 0.6162, 0.8379], ["O", 0.1769, 0.968, 0.7879], ["O", 0.7717, 0.8551, 0.8937], ["O", 0.9966, 0.0243, 0.8527], ["O", 0.759, 0.9304, 0.7355], ["Pr", 0.0207, 0.9364, 0.8929], ["O", 0.8405, 0.6776, 0.632], ["Pr", 0.9532, 0.8, 0.6683], ["O", 0.2225, 0.1457, 0.6683], ["Si", 0.0129, 0.1582, 0.9487], ["O", 0.6634, 0.2953, 0.964], ["O", 0.611, 0.1075, 0.7189], ["O", 0.4835, 0.678, 0.9164], ["O", 0.3137, 0.6312, 0.6306], ["O", 0.1081, 0.5117, 0.6826], ["Pr", 0.5414, 0.9372, 0.681], ["O", 0.3448, 0.613, 0.7294], ["Pr", 0.4811, 0.3525, 0.6615], ["O", 0.0141, 0.5504, 0.8614], ["Pr", 0.6191, 0.6147, 0.8831], ["O", 0.0108, 0.684, 0.9165], ["O", 0.2096, 0.4478, 0.7709], ["Pr", 0.0524, 0.8307, 0.7507], ["O", 0.9749, 0.3868, 0.9099], ["Si", 0.8492, 0.4984, 0.852], ["O", 0.0033, 0.1315, 0.9148], ["O", 0.431, 0.8656, 0.7296], ["Pr", 0.706, 0.985, 0.9227], ["Pr", 0.0958, 0.0968, 0.8081], ["O", 0.0003, 0.034, 0.634], ["O", 0.4429, 0.954, 0.6315], ["Si", 0.327, 0.7268, 0.7486], ["Si", 0.014, 0.6925, 0.9506], ["O", 0.8892, 0.618, 0.769], ["O", 0.1518, 0.8268, 0.9625], ["O", 0.1011, 0.9648, 0.7051], ["O", 0.2135, 0.2973, 0.6268], ["Si", 0.3259, 0.9953, 0.6416], ["O", 0.4643, 0.3685, 0.8631], ["O", 0.5415, 0.7469, 0.663], ["O", 0.9376, 0.4156, 0.726], ["O", 0.5743, 0.1516, 0.919], ["O", 0.7553, 0.1, 0.8821], ["Si", 0.2814, 0.4548, 0.7417], ["Si", 0.4897, 0.6616, 0.9502], ["O", 0.5907, 0.4718, 0.7004], ["O", 0.3261, 0.4789, 0.6724], ["O", 0.5349, 0.4366, 0.8088], ["O", 0.152, 0.3036, 0.9588], ["Si", 0.1193, 0.1774, 0.6498], ["Pr", 0.8604, 0.1748, 0.7283], ["O", 0.7208, 0.1342, 0.6593], ["O", 0.8203, 0.6283, 0.856], ["O", 0.9821, 0.6556, 0.6971]]}, "structure_after_r2scan": {"lattice_angstrom": [[9.567, 5.524, 0.0], [-9.567, 5.524, 0.0], [0.0, 0.0, 47.279]], "sites_fractional": [["Ga", 0.9902, 0.4832, 0.5933], ["Ga", 0.1631, 0.835, 0.5934], ["Ga", 0.0024, 0.0057, 0.5951], ["Ga", 0.1737, 0.3317, 0.5907], ["Ga", 0.3263, 0.6614, 0.5931], ["Ga", 0.3345, 0.1646, 0.5911], ["Ga", 0.4971, 0.5054, 0.5928], ["Ga", 0.6661, 0.8328, 0.5883], ["Ga", 0.495, 0.9957, 0.5951], ["Ga", 0.6626, 0.3297, 0.5967], ["Ga", 0.8326, 0.6675, 0.5953], ["Ga", 0.8375, 0.1803, 0.5941], ["N", 0.1565, 0.6614, 0.5818], ["N", 0.3326, 0.9948, 0.5785], ["N", 0.1671, 0.161, 0.5781], ["N", 0.3335, 0.5016, 0.5778], ["N", 0.4975, 0.8312, 0.5805], ["N", 0.5026, 0.3387, 0.5809], ["N", 0.6673, 0.6679, 0.5792], ["N", 0.8326, 0.0059, 0.5822], ["N", 0.6626, 0.1637, 0.5813], ["N", 0.8299, 0.4957, 0.5816], ["N", 0.9979, 0.8373, 0.5805], ["N", 0.0068, 0.3316, 0.578], ["Ga", 0.1646, 0.6659, 0.5392], ["Ga", 0.3332, 0.999, 0.5381], ["Ga", 0.1667, 0.1652, 0.5378], ["Ga", 0.3337, 0.5002, 0.5377], ["Ga", 0.4985, 0.8336, 0.5384], ["Ga", 0.5013, 0.3346, 0.5391], ["Ga", 0.667, 0.6656, 0.538], ["Ga", 0.8351, 0.0026, 0.5387], ["Ga", 0.6653, 0.1663, 0.5394], ["Ga", 0.8323, 0.4993, 0.5396], ["Ga", 0.9999, 0.8342, 0.5392], ["Ga", 0.0015, 0.3336, 0.5376], ["N", 0.0, 0.5, 0.525], ["N", 0.1667, 0.8333, 0.525], ["N", 0.0, 0.0, 0.525], ["N", 0.1667, 0.3333, 0.525], ["N", 0.3333, 0.6667, 0.525], ["N", 0.3333, 0.1667, 0.525], ["N", 0.5, 0.5, 0.525], ["N", 0.6667, 0.8333, 0.525], ["N", 0.5, 0.0, 0.525], ["N", 0.6667, 0.3333, 0.525], ["N", 0.8333, 0.6667, 0.525], ["N", 0.8333, 0.1667, 0.525], ["Ga", 0.0, 0.5, 0.4836], ["Ga", 0.1667, 0.8333, 0.4836], ["Ga", 0.0, 0.0, 0.4836], ["Ga", 0.1667, 0.3333, 0.4836], ["Ga", 0.3333, 0.6667, 0.4836], ["Ga", 0.3333, 0.1667, 0.4836], ["Ga", 0.5, 0.5, 0.4836], ["Ga", 0.6667, 0.8333, 0.4836], ["Ga", 0.5, 0.0, 0.4836], ["Ga", 0.6667, 0.3333, 0.4836], ["Ga", 0.8333, 0.6667, 0.4836], ["Ga", 0.8333, 0.1667, 0.4836], ["N", 0.1667, 0.6667, 0.47], ["N", 0.3333, 1.0, 0.47], ["N", 0.1667, 0.1667, 0.47], ["N", 0.3333, 0.5, 0.47], ["N", 0.5, 0.8333, 0.47], ["N", 0.5, 0.3333, 0.47], ["N", 0.6667, 0.6667, 0.47], ["N", 0.8333, 1.0, 0.47], ["N", 0.6667, 0.1667, 0.47], ["N", 0.8333, 0.5, 0.47], ["N", 0.0, 0.8333, 0.47], ["N", 1.0, 0.3333, 0.47], ["Ga", 0.1667, 0.6667, 0.4286], ["Ga", 0.3333, 1.0, 0.4286], ["Ga", 0.1667, 0.1667, 0.4286], ["Ga", 0.3333, 0.5, 0.4286], ["Ga", 0.5, 0.8333, 0.4286], ["Ga", 0.5, 0.3333, 0.4286], ["Ga", 0.6667, 0.6667, 0.4286], ["Ga", 0.8333, 1.0, 0.4286], ["Ga", 0.6667, 0.1667, 0.4286], ["Ga", 0.8333, 0.5, 0.4286], ["Ga", 0.0, 0.8333, 0.4286], ["Ga", 1.0, 0.3333, 0.4286], ["N", 0.0, 0.5, 0.4151], ["N", 0.1667, 0.8333, 0.4151], ["N", 0.0, 0.0, 0.4151], ["N", 0.1667, 0.3333, 0.4151], ["N", 0.3333, 0.6667, 0.4151], ["N", 0.3333, 0.1667, 0.4151], ["N", 0.5, 0.5, 0.4151], ["N", 0.6667, 0.8333, 0.4151], ["N", 0.5, 0.0, 0.4151], ["N", 0.6667, 0.3333, 0.4151], ["N", 0.8333, 0.6667, 0.4151], ["N", 0.8333, 0.1667, 0.4151], ["Ga", 0.0, 0.5, 0.3737], ["Ga", 0.1667, 0.8333, 0.3737], ["Ga", 0.0, 0.0, 0.3737], ["Ga", 0.1667, 0.3333, 0.3737], ["Ga", 0.3333, 0.6667, 0.3737], ["Ga", 0.3333, 0.1667, 0.3737], ["Ga", 0.5, 0.5, 0.3737], ["Ga", 0.6667, 0.8333, 0.3737], ["Ga", 0.5, 0.0, 0.3737], ["Ga", 0.6667, 0.3333, 0.3737], ["Ga", 0.8333, 0.6667, 0.3737], ["Ga", 0.8333, 0.1667, 0.3737], ["N", 0.1667, 0.6667, 0.3602], ["N", 0.3333, 1.0, 0.3602], ["N", 0.1667, 0.1667, 0.3602], ["N", 0.3333, 0.5, 0.3602], ["N", 0.5, 0.8333, 0.3602], ["N", 0.5, 0.3333, 0.3602], ["N", 0.6667, 0.6667, 0.3602], ["N", 0.8333, 1.0, 0.3602], ["N", 0.6667, 0.1667, 0.3602], ["N", 0.8333, 0.5, 0.3602], ["N", 0.0, 0.8333, 0.3602], ["N", 1.0, 0.3333, 0.3602], ["H", 0.3333, 1.0, 0.3386], ["H", 0.1667, 0.1667, 0.3386], ["H", 0.3333, 0.5, 0.3386], ["H", 0.5, 0.8333, 0.3386], ["H", 0.6667, 0.6667, 0.3386], ["H", 0.6667, 0.1667, 0.3386], ["H", 0.8333, 0.5, 0.3386], ["H", 0.0, 0.8333, 0.3386], ["H", 1.0, 0.3333, 0.3386], ["Ga", 0.0017, 0.5058, 0.9992], ["Ga", 0.1685, 0.8377, 0.0012], ["Ga", 0.002, 0.9995, 1.0], ["Ga", 0.1683, 0.3334, 0.9989], ["Ga", 0.3297, 0.6667, 0.0008], ["Ga", 0.3398, 0.1682, 0.9981], ["Ga", 0.4982, 0.5025, 0.9991], ["Ga", 0.6643, 0.8324, 0.0004], ["Ga", 0.5019, 0.9988, 0.0009], ["Ga", 0.6694, 0.3344, 0.0017], ["Ga", 0.8336, 0.668, 0.0004], ["Ga", 0.8345, 0.1661, 0.9993], ["N", 0.1669, 0.669, 0.0142], ["N", 0.3361, 0.0027, 0.0137], ["N", 0.1726, 0.1684, 0.0127], ["N", 0.3303, 0.4987, 0.0136], ["N", 0.4981, 0.8322, 0.0143], ["N", 0.5017, 0.3377, 0.013], ["N", 0.6665, 0.6663, 0.0133], ["N", 0.8326, 0.9986, 0.0133], ["N", 0.6706, 0.1665, 0.0142], ["N", 0.8348, 0.5011, 0.0139], ["N", 0.9995, 0.835, 0.0144], ["N", 0.0014, 0.3366, 0.012], ["Ga", 0.1667, 0.6668, 0.055], ["Ga", 0.3337, 0.0008, 0.0548], ["Ga", 0.1682, 0.1672, 0.0542], ["Ga", 0.3327, 0.4994, 0.0547], ["Ga", 0.4996, 0.8333, 0.0551], ["Ga", 0.4996, 0.334, 0.0544], ["Ga", 0.6666, 0.6664, 0.0546], ["Ga", 0.8332, 0.9997, 0.0546], ["Ga", 0.6677, 0.1664, 0.0551], ["Ga", 0.8339, 0.5003, 0.0549], ["Ga", 0.9997, 0.8338, 0.0551], ["Ga", 0.0003, 0.3341, 0.054], ["N", 0.0, 0.5, 0.0685], ["N", 0.1667, 0.8333, 0.0685], ["N", 0.0, 0.0, 0.0685], ["N", 0.1667, 0.3333, 0.0685], ["N", 0.3333, 0.6667, 0.0685], ["N", 0.3333, 0.1667, 0.0685], ["N", 0.5, 0.5, 0.0685], ["N", 0.6667, 0.8333, 0.0685], ["N", 0.5, 0.0, 0.0685], ["N", 0.6667, 0.3333, 0.0685], ["N", 0.8333, 0.6667, 0.0685], ["N", 0.8333, 0.1667, 0.0685], ["Ga", 0.0, 0.5, 0.1099], ["Ga", 0.1667, 0.8333, 0.1099], ["Ga", 0.0, 0.0, 0.1099], ["Ga", 0.1667, 0.3333, 0.1099], ["Ga", 0.3333, 0.6667, 0.1099], ["Ga", 0.3333, 0.1667, 0.1099], ["Ga", 0.5, 0.5, 0.1099], ["Ga", 0.6667, 0.8333, 0.1099], ["Ga", 0.5, 0.0, 0.1099], ["Ga", 0.6667, 0.3333, 0.1099], ["Ga", 0.8333, 0.6667, 0.1099], ["Ga", 0.8333, 0.1667, 0.1099], ["N", 0.1667, 0.6667, 0.1234], ["N", 0.3333, 1.0, 0.1234], ["N", 0.1667, 0.1667, 0.1234], ["N", 0.3333, 0.5, 0.1234], ["N", 0.5, 0.8333, 0.1234], ["N", 0.5, 0.3333, 0.1234], ["N", 0.6667, 0.6667, 0.1234], ["N", 0.8333, 1.0, 0.1234], ["N", 0.6667, 0.1667, 0.1234], ["N", 0.8333, 0.5, 0.1234], ["N", 0.0, 0.8333, 0.1234], ["N", 1.0, 0.3333, 0.1234], ["Ga", 0.1667, 0.6667, 0.1648], ["Ga", 0.3333, 1.0, 0.1648], ["Ga", 0.1667, 0.1667, 0.1648], ["Ga", 0.3333, 0.5, 0.1648], ["Ga", 0.5, 0.8333, 0.1648], ["Ga", 0.5, 0.3333, 0.1648], ["Ga", 0.6667, 0.6667, 0.1648], ["Ga", 0.8333, 1.0, 0.1648], ["Ga", 0.6667, 0.1667, 0.1648], ["Ga", 0.8333, 0.5, 0.1648], ["Ga", 0.0, 0.8333, 0.1648], ["Ga", 1.0, 0.3333, 0.1648], ["N", 0.0, 0.5, 0.1783], ["N", 0.1667, 0.8333, 0.1783], ["N", 0.0, 0.0, 0.1783], ["N", 0.1667, 0.3333, 0.1783], ["N", 0.3333, 0.6667, 0.1783], ["N", 0.3333, 0.1667, 0.1783], ["N", 0.5, 0.5, 0.1783], ["N", 0.6667, 0.8333, 0.1783], ["N", 0.5, 0.0, 0.1783], ["N", 0.6667, 0.3333, 0.1783], ["N", 0.8333, 0.6667, 0.1783], ["N", 0.8333, 0.1667, 0.1783], ["Ga", 0.0, 0.5, 0.2197], ["Ga", 0.1667, 0.8333, 0.2197], ["Ga", 0.0, 0.0, 0.2197], ["Ga", 0.1667, 0.3333, 0.2197], ["Ga", 0.3333, 0.6667, 0.2197], ["Ga", 0.3333, 0.1667, 0.2197], ["Ga", 0.5, 0.5, 0.2197], ["Ga", 0.6667, 0.8333, 0.2197], ["Ga", 0.5, 0.0, 0.2197], ["Ga", 0.6667, 0.3333, 0.2197], ["Ga", 0.8333, 0.6667, 0.2197], ["Ga", 0.8333, 0.1667, 0.2197], ["N", 0.1667, 0.6667, 0.2333], ["N", 0.3333, 1.0, 0.2333], ["N", 0.1667, 0.1667, 0.2333], ["N", 0.3333, 0.5, 0.2333], ["N", 0.5, 0.8333, 0.2333], ["N", 0.5, 0.3333, 0.2333], ["N", 0.6667, 0.6667, 0.2333], ["N", 0.8333, 1.0, 0.2333], ["N", 0.6667, 0.1667, 0.2333], ["N", 0.8333, 0.5, 0.2333], ["N", 0.0, 0.8333, 0.2333], ["N", 1.0, 0.3333, 0.2333], ["H", 0.3333, 1.0, 0.2548], ["H", 0.1667, 0.1667, 0.2548], ["H", 0.3333, 0.5, 0.2548], ["H", 0.5, 0.8333, 0.2548], ["H", 0.6667, 0.6667, 0.2548], ["H", 0.6667, 0.1667, 0.2548], ["H", 0.8333, 0.5, 0.2548], ["H", 0.0, 0.8333, 0.2548], ["H", 1.0, 0.3333, 0.2548], ["O", 0.3728, 0.1506, 0.6281], ["O", 0.1425, 0.7283, 0.7499], ["O", 0.0119, 0.5513, 0.9606], ["O", 0.1696, 0.3752, 0.7182], ["O", 0.5821, 0.738, 0.7757], ["O", 0.3624, 0.1992, 0.8253], ["O", 0.9455, 0.187, 0.7656], ["O", 0.0092, 0.0246, 0.9616], ["O", 0.5773, 0.4491, 0.9122], ["Si", 0.8274, 0.171, 0.7876], ["Pr", 0.3384, 0.3305, 0.918], ["O", 0.3791, 0.2618, 0.7066], ["Si", 0.6997, 0.8889, 0.7643], ["O", 0.2446, 0.3602, 0.8285], ["O", 0.5182, 0.0775, 0.8345], ["Pr", 0.7795, 0.4376, 0.9206], ["O", 0.6909, 0.0102, 0.785], ["Pr", 0.9946, 0.2735, 0.8706], ["Si", 0.4201, 0.6117, 0.6496], ["O", 0.8828, 0.309, 0.6253], ["O", 0.179, 0.8796, 0.6323], ["O", 0.4539, 0.0713, 0.7732], ["Pr", 0.1644, 0.5677, 0.9168], ["Si", 0.1694, 0.4187, 0.6858], ["Pr", 0.3616, 0.606, 0.8106], ["O", 0.5188, 0.0236, 0.9625], ["O", 0.0714, 0.7287, 0.8141], ["O", 0.7794, 0.2776, 0.775], ["O", 0.4197, 0.4691, 0.7393], ["Si", 0.5252, 0.1643, 0.95], ["O", 0.8748, 0.1842, 0.8202], ["Pr", 0.2948, 0.9393, 0.8099], ["O", 0.8475, 0.8997, 0.7742], ["O", 0.2936, 0.0414, 0.7301], ["Si", 0.5039, 0.3974, 0.7263], ["O", 0.6588, 0.3128, 0.6364], ["O", 0.5716, 0.737, 0.8401], ["O", 0.4761, 0.5274, 0.9609], ["Pr", 0.9768, 0.5325, 0.778], ["O", 0.2125, 0.4186, 0.895], ["O", 0.5667, 0.351, 0.7513], ["O", 0.0578, 0.27, 0.6701], ["Pr", 0.5809, 0.2877, 0.7959], ["O", 0.3886, 0.1783, 0.9595], ["O", 0.6217, 0.8089, 0.9622], ["Si", 0.386, 0.354, 0.8332], ["O", 0.8563, 0.6672, 0.9619], ["O", 0.3354, 0.6612, 0.9616], ["O", 0.795, 0.4747, 0.8168], ["Pr", 0.4893, 0.1981, 0.8732], ["O", 0.8519, 0.4139, 0.6755], ["Pr", 0.7345, 0.6746, 0.8021], ["O", 0.274, 0.7501, 0.8465], ["O", 0.2686, 0.1193, 0.8957], ["Si", 0.98, 0.5282, 0.6962], ["O", 0.3433, 0.7746, 0.7834], ["Si", 0.4416, 0.054, 0.7398], ["Si", 0.7787, 0.2877, 0.6532], ["Pr", 0.6546, 0.9771, 0.8388], ["O", 0.4967, 0.5386, 0.6311], ["O", 0.1084, 0.513, 0.8198], ["O", 0.7277, 0.394, 0.8703], ["O", 0.3315, 0.0183, 0.6776], ["Si", 0.2548, 0.0927, 0.6998], ["O", 0.8626, 0.1545, 0.9602], ["Si", 0.1153, 0.6445, 0.8363], ["O", 0.1431, 0.9975, 0.7871], ["O", 0.7841, 0.8517, 0.9005], ["O", 0.0149, 0.0697, 0.8516], ["O", 0.6985, 0.9421, 0.7313], ["Pr", 0.0229, 0.9558, 0.8902], ["O", 0.8349, 0.6891, 0.6322], ["Pr", 0.984, 0.828, 0.665], ["O", 0.2267, 0.1666, 0.6679], ["Si", 0.0077, 0.1604, 0.9488], ["O", 0.6632, 0.3066, 0.9633], ["O", 0.5792, 0.1348, 0.7199], ["O", 0.4773, 0.6898, 0.9161], ["O", 0.3108, 0.6317, 0.6304], ["O", 0.1176, 0.5302, 0.6817], ["Pr", 0.5517, 0.9248, 0.6923], ["O", 0.322, 0.6407, 0.7319], ["Pr", 0.4862, 0.3611, 0.6625], ["O", 0.9905, 0.5751, 0.8603], ["Pr", 0.6129, 0.6383, 0.8815], ["O", 0.0062, 0.6891, 0.9167], ["O", 0.2188, 0.457, 0.7729], ["Pr", 0.0255, 0.8641, 0.7497], ["O", 0.953, 0.3886, 0.9077], ["Si", 0.8273, 0.5233, 0.8499], ["O", 0.9919, 0.1357, 0.9149], ["O", 0.4041, 0.8909, 0.7317], ["Pr", 0.713, 0.9898, 0.9212], ["Pr", 0.0848, 0.1499, 0.805], ["O", 0.0058, 0.0477, 0.6339], ["O", 0.4547, 0.9667, 0.6336], ["Si", 0.298, 0.7523, 0.7506], ["Si", 0.0088, 0.6978, 0.9506], ["O", 0.8625, 0.65, 0.7675], ["O", 0.1458, 0.8312, 0.963], ["O", 0.0837, 0.9908, 0.7033], ["O", 0.2138, 0.3123, 0.6267], ["Si", 0.3354, 0.0038, 0.6435], ["O", 0.4437, 0.3907, 0.8651], ["O", 0.5373, 0.7524, 0.6633], ["O", 0.9495, 0.4553, 0.7267], ["O", 0.5702, 0.1726, 0.9175], ["O", 0.747, 0.093, 0.8789], ["Si", 0.2825, 0.4829, 0.7421], ["Si", 0.4814, 0.6711, 0.9496], ["O", 0.6041, 0.4819, 0.6999], ["O", 0.3286, 0.4858, 0.6728], ["O", 0.5071, 0.4636, 0.811], ["O", 0.1477, 0.3059, 0.959], ["Si", 0.121, 0.1948, 0.6498], ["Pr", 0.8184, 0.2161, 0.7259], ["O", 0.7262, 0.1423, 0.6698], ["O", 0.8012, 0.656, 0.8527], ["O", 0.9937, 0.6779, 0.6938]]}, "definitions": "The barrier for holes is the channel's valence edge less the insulator's, and that for electrons is the insulator's conduction edge less the channel's. By our own rule, the glass's valence edge passes over one filled level for every 20 anions, which in oxides usually puts it 0.2 to 0.7 eV under the highest, and with nitrogen can put it further. Its conduction edge passes over up to as many empty levels that are spread over fewer than ten atoms.", "run_times": ["r²SCAN and HSE06 on the channel's crystal in our DFT code (4 atoms): 11 s on 16 vCPUs (Intel Xeon).", "melt, quench and vibrations of the glass with PET-MAD, 6 runs (99 atoms): 2,233 to 3,428 s each on 4 vCPUs (AMD EPYC).", "r²SCAN relaxation of the glass in our DFT code, 6 runs (99 atoms): 174 to 683 s each on 16 vCPUs (AMD EPYC, Intel Xeon).", "levels of the glass in our DFT code, once with HSE06 and twice with dielectric-dependent PBE0, 6 runs (99 atoms): 172 to 386 s each on 16 vCPUs (AMD EPYC, Intel Xeon).", "melt and quench of the insulator on the channel with PET-MAD, 10 runs (287 atoms): 838 to 1,955 s each on 16 vCPUs (AMD EPYC, Intel Xeon).", "r²SCAN relaxation of the stack in our DFT code, 10 runs (377 atoms): 480 to 1,326 s each on 16 vCPUs (AMD EPYC, Intel Xeon)."]}